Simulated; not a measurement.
{"formula": "Ra2GdUO6", "space_group": "Fm-3m", "property": "magnetic ordering temperature, exchange couplings and magnons", "method": {"name": "r²SCAN+U (U = 1 eV on uranium) fit to collinear orders' energies, with a classical Monte Carlo", "program": "The DFT code and UppASD 6.0.2", "known_error": "Our tests had too few crystals with such spins to give its error."}, "notes": ["These values belong to the calculated collinear order, which may well not be the real one, and another order would have others.", "The couplings are from the energies of collinear orders, with the relaxed crystal held. 11 runs were made, in cells of up to 20 atoms. The k-meshes have 32 to 64 points.", "The Curie–Weiss temperature is much rougher than an ordering temperature, and can have the wrong sign where couplings compete.", "The model leaves out the spins' dipolar energy, which matters where they order at a few kelvin.", "With a U the couplings and magnons may still be too strong. Classical spins order too low, which can hide that in the temperature.", "The remaining notes are on the crystal's structure and ground state.", "Nearly all the compounds of Ra from which the hull is built are copies of like elements' compounds, so a missing competing phase is likelier than usual.", "The ground state's moments on uranium are the spins alone, without the orbital moments that spin–orbit coupling brings. The real moments on uranium, and their order, may be quite different, or they may vanish.", "In our tests on UO₂, CeO₂ and CeF₃, the gap in r²SCAN+U was about 1 to 3 eV too narrow (against the measured gaps in Chen and Kaltsoyannis, J. Phys. Chem. C 126, 11426, 2022; Lukens et al., Chemical Science, 2023; and Itoh et al., Journal of Luminescence, 2009).", "With spin–orbit coupling a gap in r²SCAN+U is usually too narrow, so it needn't be nearer the real one than the gap without.", "r²SCAN+U can choose the wrong magnetic order, or give one to a crystal that really has none."], "caution": "Some of these results are doubtful; see the notes after them.", "values": {"neel_temperature_K": null}, "structure": {"cell": {"a": 8.876}, "sites": [["Ra", "8c", 0.25, 0.25, 0.25], ["Gd", "4a", 0, 0, 0], ["U", "4b", 0.5, 0.5, 0.5], ["O", "24e", 0.2572, 0, 0]], "relaxed_in": "r²SCAN+U (U = 1 eV on uranium)", "starting_structure": "a guess, made by putting other elements into another crystal's structure, with its cell estimated from like compounds, by learned potentials and a fit to DFT's volumes"}, "ground_state": {"method": "r²SCAN+U", "program": "dft", "energy_above_hull_meV_per_atom": 0, "magnetic_order": "antiferromagnetic", "kind_of_order_is_decided_in_this_method": false}, "notes_on_the_results": {"notes": ["Because of the f moments of U, none of the figures below is given as a value.", "They are fitted to E = −Σ J e·e over pairs of unit vectors, so a positive J favours parallel spins. There are 6 couplings, out to 8.9 Å, which take in those of longer bonds. Of the couplings, 1 is too small to tell from none, and taken as none. The fit misses the energies by 0.00 meV per spin, where those energies span 0.45 meV per spin. The spins are Gd 7.0 and U 1.0 μB, by the orders' net moments. Spin–orbit coupling is left out, and the functional describes the f moments of U badly, so what follows may be far from the truth.", "The chief couplings in meV, each with the first atom's number of such neighbours and how their spins lie: Gd–U +0.02 (6 at 4.44 Å, half opposed), 0.00 (8 at 7.69 Å, half opposed); Gd–Gd −0.03 (12 at 6.28 Å, half opposed), 0.00 (6 at 8.88 Å, opposed); U–U −0.10 (6 at 8.88 Å, opposed).", "All of one atom's couplings add up to: Gd +0.01, U +0.59 meV. In such a sum each counts as positive where it favours this order. In the model, parallel spins lie 0.34 meV per spin above this order, with the structure held.", "Cooled in UppASD, the model ends in a spiral or canted state, 0.03 meV per spin below this order. That gain is 16.3% of the cooled state's energy. In that state the Gd–U pairs at 4.44 Å that are opposed in this order have a mean cosine of +0.02, and the Gd–Gd pairs at 6.28 Å that are parallel in this order have a mean cosine of −0.33.", "In a classical Monte Carlo (UppASD) the cooled state orders at 0.18 K, against 2.3 K in mean field. That state isn't the collinear order that was calculated. The order's stiffness depends on distant couplings, which stand in for all longer ones, so the Monte Carlo's figure is rough. The Curie–Weiss temperature is −1.4 K for these classical spins.", "With the same couplings, quantum spins that all had one S would have mean-field and Curie–Weiss temperatures (S + 1)/S times as large as these classical ones. But the model's moments differ in size, and if the real spins do too, no such factor holds.", "The remaining notes are on the crystal's structure and ground state.", "The magnetic order is undecided, since the lowest states are too close to rank with confidence."]}, "run_times": {"this_property": ["r²SCAN+U single point, 11 runs (spin-polarised): from 27 s (10 atoms, 4×4×4 k-mesh) to 2.4 min (20 atoms, 36 k-points) on 4 vCPUs (Intel Xeon), summing to 15 min.", "UppASD, classical Heisenberg Monte Carlo temperature scan with the model's ground state (4 spins and 52 couplings per cell, supercells of some thousands of spins): 41 s on 16 vCPUs (Intel Xeon).", "Together these used 69 vCPU-minutes."]}}